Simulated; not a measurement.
{"formula": "C20H10F8N2", "space_group": "P2_1", "property": "relaxed structure and formation energy", "method": {"name": "r²SCAN+rVV10", "program": "dft", "known_error": "On molecular and organic crystals with hydrogen in our tests, none with a Hubbard U, it put 14 formation energies 0.1 eV per atom below their measured enthalpies, and made volumes 5% too small, on average. Its competing phases and elements may have used any of our builds. Put on one zero, their energies agreed within 0.13 meV per atom in nine of ten, but about one magnetic run in fifty ended in another state."}, "notes": ["The hull is built from a list of measured and predicted phases of these elements, in the same method. Most of those were relaxed by a learned potential and then loosely by DFT, which in a few left the potential's cell as it was.", "The formation energy leaves out zero-point energy, which matters with so much hydrogen, and in our tests those of compounds rich in N–H bonds lay 0.06 to 0.19 eV per atom below their measured enthalpies.", "The cohesive energy is relative to free atoms, and not to free molecules.", "An organic compound can lie far above the hull and still keep, since its bonds change only over high barriers.", "The groups are judged by their atoms' distances, and leave out bonds to metals.", "A label such as C1 counts that element's sites, in the structure's order.", "The formation energy is relative to graphite, H₂ molecules, N₂ molecules and F₂ molecules.", "Our list of phases has no other structure of this formula, so none was compared.", "In a crystal of molecules, the gap in r²SCAN+rVV10 was typically 35 to 45% narrower than by G₀W₀ in our tests."], "structure": {"cell": {"a": 7.15, "b": 8.44, "c": 13.045, "beta": 95.65}, "sites": [["C", "2a", 0.0112, 0, 0.1739], ["C", "2a", 0.0129, 0.3396, 0.3556], ["C", "2a", 0.0226, 0.6519, 0.7876], ["C", "2a", 0.0414, 0.1859, 0.3179], ["C", "2a", 0.0721, 0.9549, 0.7065], ["C", "2a", 0.0978, 0.8845, 0.2349], ["C", "2a", 0.1116, 0.7731, 0.8487], ["C", "2a", 0.1308, 0.0641, 0.3783], ["C", "2a", 0.1335, 0.9215, 0.8094], ["C", "2a", 0.1547, 0.9159, 0.3387], ["C", "2a", 0.3635, 0.418, 0.6488], ["C", "2a", 0.3681, 0.4232, 0.1889], ["C", "2a", 0.3819, 0.2709, 0.1508], ["C", "2a", 0.386, 0.5694, 0.6134], ["C", "2a", 0.4116, 0.3811, 0.7527], ["C", "2a", 0.4341, 0.4601, 0.2909], ["C", "2a", 0.4646, 0.6887, 0.6807], ["C", "2a", 0.4767, 0.1508, 0.2137], ["C", "2a", 0.4871, 0.4943, 0.822], ["C", "2a", 0.4877, 0.8447, 0.6442], ["H", "2a", 0.2058, 0.3195, 0.0241], ["H", "2a", 0.2521, 0.127, 0.0397], ["H", "2a", 0.2973, 0.5131, 0.1396], ["H", "2a", 0.3053, 0.3263, 0.597], ["H", "2a", 0.3442, 0.5998, 0.5337], ["H", "2a", 0.3863, 0.2628, 0.7809], ["H", "2a", 0.4179, 0.5799, 0.3188], ["H", "2a", 0.4421, 0.8713, 0.5643], ["H", "2a", 0.4773, 0.3461, 0.9439], ["H", "2a", 0.4905, 0.0348, 0.0232], ["N", "2a", 0.3023, 0.2383, 0.0508], ["N", "2a", 0.4676, 0.9511, 0.0759], ["F", "2a", 0.0371, 0.4657, 0.9258], ["F", "2a", 0.0684, 0.3768, 0.4532], ["F", "2a", 0.0985, 0.0997, 0.6708], ["F", "2a", 0.1308, 0.7427, 0.1961], ["F", "2a", 0.1766, 0.7455, 0.9467], ["F", "2a", 0.1952, 0.0906, 0.476], ["F", "2a", 0.2144, 0.0368, 0.868], ["F", "2a", 0.2352, 0.8012, 0.3974]], "relaxed_in": "r²SCAN+rVV10", "before_relaxation": {"source": "a measured one from the Crystallography Open Database", "space_group": "P2_1", "cell": {"a": 7.309, "b": 8.541, "c": 13.412, "beta": 96.89}, "sites": [["C", "2a", 0.0105, 0, 0.1751], ["C", "2a", 0.012, 0.3354, 0.3541], ["C", "2a", 0.0216, 0.651, 0.7869], ["C", "2a", 0.0418, 0.1834, 0.3163], ["C", "2a", 0.0736, 0.9489, 0.7063], ["C", "2a", 0.0974, 0.8864, 0.2349], ["C", "2a", 0.1113, 0.772, 0.8465], ["C", "2a", 0.1313, 0.0619, 0.3756], ["C", "2a", 0.1344, 0.9175, 0.8072], ["C", "2a", 0.1561, 0.917, 0.3363], ["C", "2a", 0.3591, 0.4207, 0.6513], ["C", "2a", 0.3662, 0.4197, 0.1913], ["C", "2a", 0.3817, 0.2704, 0.1524], ["C", "2a", 0.3825, 0.5687, 0.6167], ["C", "2a", 0.4085, 0.3844, 0.7533], ["C", "2a", 0.4327, 0.4556, 0.291], ["C", "2a", 0.4636, 0.6869, 0.6824], ["C", "2a", 0.4774, 0.1509, 0.2145], ["C", "2a", 0.4862, 0.4956, 0.8207], ["C", "2a", 0.4874, 0.8422, 0.6458], ["H", "2a", 0.214, 0.3145, 0.03], ["H", "2a", 0.268, 0.1415, 0.046], ["H", "2a", 0.304, 0.4945, 0.144], ["H", "2a", 0.305, 0.3455, 0.607], ["H", "2a", 0.351, 0.5915, 0.549], ["H", "2a", 0.385, 0.2845, 0.782], ["H", "2a", 0.426, 0.5625, 0.317], ["H", "2a", 0.445, 0.8655, 0.579], ["H", "2a", 0.472, 0.3605, 0.935], ["H", "2a", 0.497, 0.0275, 0.032], ["N", "2a", 0.3056, 0.24, 0.0532], ["N", "2a", 0.4666, 0.9543, 0.0785], ["F", "2a", 0.0409, 0.4665, 0.9223], ["F", "2a", 0.0683, 0.3702, 0.4503], ["F", "2a", 0.1003, 0.0924, 0.6702], ["F", "2a", 0.1283, 0.7445, 0.1968], ["F", "2a", 0.1741, 0.7461, 0.9433], ["F", "2a", 0.195, 0.0874, 0.4721], ["F", "2a", 0.2163, 0.0325, 0.8646], ["F", "2a", 0.2379, 0.8018, 0.3935]]}}, "values": {"formation_energy_eV_per_atom": -0.399, "energy_above_hull_meV_per_atom": 333, "cohesive_energy_eV_per_atom": 5.25, "band_gap_eV": 2.21, "gap_is_direct": false, "least_direct_gap_eV": 2.25, "density_g_per_cm3": 1.82, "volume_Å3_per_atom": 9.79, "magnetic_order": "none", "covalent_groups_of_non_metals_per_formula_unit": {"C10F8": 1, "C10H10N2": 1}, "dimensions_of_bonding": 0, "is_polar": true, "nearest_neighbours_Å": {"H–N": 1.01, "C–H": 1.08, "C–F": 1.33, "C–C": 1.37}, "neighbours": {"C1, C2, C5, C6, C7, C8, C9 and C10": "1 F at 1.33 to 1.34 Å and 2 C at 1.37 to 1.41 Å", "C3, C4, C17 and C18": "3 C at 1.41 to 1.44 Å", "C11, C12, C14, C15, C16 and C20": "1 H at 1.08 to 1.09 Å and 2 C at 1.37 to 1.42 Å (C–C–C 120 to 121°)", "C13 and C19": "2 C at 1.39 to 1.43 Å and 1 N at 1.39 to 1.40 Å", "H1": "1 N at 1.01 Å, facing 1 F at 2.08 Å (N–H···F 162°)", "H2 and H9": "1 N at 1.01 Å, facing 1 N at 2.16 Å (N–H···N 112 to 143°)", "H3, H4, H5, H6, H7 and H8": "1 C at 1.08 to 1.09 Å", "H10": "1 N at 1.01 Å, facing 1 F at 2.69 Å (N–H···F 111°, beyond van der Waals contact), with 1 N to the side at 2.23 Å (N–H···N 107°)", "N1 and N2": "2 H at 1.01 Å (110 to 111° apart) and 1 C at 1.39 to 1.40 Å", "F1, F2, F3, F4, F5, F6, F7 and F8": "1 C at 1.33 to 1.34 Å"}, "lowest_mixture_of_other_formulas": [{"formula": "C", "share_of_atoms": 0.486}, {"formula": "NH4(HF)3F", "space_group": "R3c", "share_of_atoms": 0.429, "formation_energy_eV_per_atom": -1.365, "structure_is_from": "the Materials Project"}, {"formula": "CF4", "space_group": "C2/c", "share_of_atoms": 0.071, "formation_energy_eV_per_atom": -2.036, "structure_is_from": "the Materials Project"}, {"formula": "N2", "space_group": "P4_2/mnm", "share_of_atoms": 0.014, "formation_energy_eV_per_atom": -0.047, "structure_is_from": "the Materials Project"}], "energy_above_that_mixture_meV_per_atom": 333}, "measured": ["Measured at 120 K: a = 7.309 Å, b = 8.541 Å, c = 13.412 Å and β = 96.89° (Batsanov et al., Acta Crystallographica E, 2001; COD 2200636). The relaxed volume is 5.8% smaller. In the measured cell, the relaxed fractional coordinates put every atom but H within 0.06 Å of its measured place, and every H within 0.22 Å. A measured place of H is often rough, above all where it was found with X-rays, which hardly see H and put it too near the atom that it is bonded to."], "notes_on_the_results": {"notes": ["DFT reaches this structure both by itself and after a learned potential has taken the relaxation's first steps. No distortion of lower symmetry was looked for, except any that an order of spins or orbitals brings, so the crystal may be unstable against one.", "Its volume ends 6% smaller than in the measured structure from which it began. The calculation leaves out thermal and zero-point expansion.", "The strongest bonds, judged by their lengths, form separate C₁₀H₁₀N₂ and C₁₀F₈ groups, and the shortest contact between those is H–F at 2.08 Å. Between atoms other than H it is F–F at 2.70 Å.", "No moments survive from a start with parallel spins.", "The band gap is indirect, from Γ to the zone-boundary point k = (0, 0.5, 0.5). The least direct gap lies at a point near k = (0, 0.36, 0). Here k is in the reciprocal axes of the conventional cell."]}, "run_times": {"relaxation_and_ground_state": ["The learned potential PET-MAD, first guess at the structure, which DFT may not use (80 atoms): 72 s on 4 vCPUs (AMD EPYC).", "r²SCAN+rVV10 single point, 2 runs (80 atoms, spin-polarised): 37 s (12 k-points) and 47 s (18 k-points) on 16 vCPUs (Intel Xeon).", "r²SCAN+rVV10 relaxation, 5 runs (80 atoms): from 10 s (18 k-points, 2 steps) to 82 s (12 k-points, 13 steps) on 16 vCPUs, summing to 3.3 min.", "r²SCAN+rVV10 single point with band energies, 2 runs (80 atoms, 18 k-points): 38 s (bands at 30 k-points) and 39 s (bands at 43 k-points) on 16 vCPUs (Intel Xeon).", "Together these used 1.7 vCPU-hours."]}}